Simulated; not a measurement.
{"formula": "Hf3TaSb", "space_group": "C2/m", "property": "plasma frequency and Fermi velocity", "method": {"name": "r²SCAN", "program": "The DFT code and BoltzTraP2 26.3.1", "known_error": "In our tests on 28 metals, its plasma frequencies missed the measured ones by 13% in the median and were mostly too high, most of all in the magnets Fe and FeSn, at 1.7 and 2.6 times the measured."}, "notes": ["BoltzTraP2 interpolated the bands from 262 irreducible k-points. The sums over the Fermi surface are at 300 K, without spin–orbit coupling. The plasma frequency is Drude's, unscreened. All electrons are taken to have one mean free path λ, which isn't calculated. Correlations that make electrons heavier are left out."], "structure": {"cell": {"a": 16.222, "b": 3.62, "c": 7.323, "beta": 103.32}, "sites": [["Hf", "4i", 0.0989, 0, 0.0423], ["Hf", "4i", 0.0998, 0, 0.5581], ["Hf", "4i", 0.2959, 0, 0.6604], ["Ta", "4i", 0.3002, 0, 0.1368], ["Sb", "4i", 0.4966, 0, 0.7477]], "relaxed_in": "r²SCAN", "starting_structure": "a calculated one from the Alexandria database"}, "values": {"plasma_frequency_eV": 2.65, "rms_fermi_velocity_1e5_m_per_s": 2.75, "resistivity_times_mean_free_path_1e-16_ohm_m2": 20.7, "lowest_plasma_frequency_eV": 1.62, "highest_plasma_frequency_eV": 3.26, "resistivity_times_mean_free_path_along_best_axis_1e-16_ohm_m2": 14.2, "resistivity_times_mean_free_path_along_worst_axis_1e-16_ohm_m2": 48.1}, "ground_state": {"method": "r²SCAN", "program": "dft", "energy_above_hull_meV_per_atom": 102, "magnetic_order": "none"}, "notes_on_the_results": {"notes": ["The plasma frequency is 3.26 eV along b, 2.79 along a and 1.62 normal to the ab plane, with a root mean square of 2.65. On their own k-mesh, these sums have 0.75 states per eV and atom at the Fermi level.", "The resistivity times λ is 14.2 × 10⁻¹⁶ Ω m² along b, 18.7 along a and 48.1 normal to the ab plane, with a harmonic mean of 20.7."]}, "run_times": {"this_property": ["r²SCAN single point with band energies, 3 runs (10 atoms, 240 k-points): from 29 s (bands at 112 k-points) to 37 s (bands at 320 k-points) on 16 vCPUs (Intel Xeon), summing to 1.7 min.", "BoltzTraP2, band interpolation and Boltzmann transport, 2 runs (10 atoms, 6 bands): 4 s (112 irreducible k-points) and 5 s (262 irreducible k-points) on 4 vCPUs (AMD EPYC).", "Together these used 27 vCPU-minutes."]}}